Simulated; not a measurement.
{"formula": "CuScS2", "space_group": "P3m1", "property": "point defect", "of": {"defect": "N on S's site", "site": ["S", "1a", 0, 0, 0.6232]}, "method": {"name": "r²SCAN supercell at one k-point, searched from several starting structures in PBEsol, corrected for its size, and set against HSE06's band edges", "program": "VASP 6.6.1, with our DFT code for the band edges and the permittivity, and pydefect 0.10.1 for the correction", "known_error": "Twenty-four acceptors' levels were 0.26 eV from measured ones on average, and mostly too deep; formation energies were 0.5 eV off for Schottky and Frenkel pairs, nearly all in halides, and a like calculation of neutral oxygen vacancies was 0.8 eV off."}, "notes": ["Charges from +1 to −1 were calculated, in a supercell of 48 atoms whose images lie 9.6 Å apart. There, at one mean-value k-point, away from Γ, VASP relaxed nine defect structures with PBEsol, and then, with r²SCAN, the best at each charge that the defect held. A relaxation stops, often at its first step in the second functional, once it is predicted to gain under 4 meV more in the first or 8 meV in the second, and that gain is counted. One that runs out of steps may have up to 50 meV left. The size correction (after Kumagai and Oba) uses a static permittivity of 12 to 21 by axis. Of two sites it is on the one that is lowest at a charge of −1, by 0.23 eV in PBEsol. Its other charges were started only there, and on another site its levels may differ.", "N₂ is taken as no richer than at 1000 K and 1 bar, and all else is at 0 K.", "Only the nearest neighbours are listed, so longer bonds may be left out.", "The remaining notes are on the crystal's structure and ground state.", "r²SCAN puts Cu's and Ag's filled d levels too high, so such a compound's gap is typically 0.6 to 1.1 eV too narrow, and can close."], "caution": "Some of these results are doubtful; see the notes after them.", "structure": {"cell": {"a": 3.735, "c": 5.997}, "sites": [["Cu", "1a", 0, 0, 0], ["Sc", "1b", "1/3", "2/3", 0.3989], ["S", "1a", 0, 0, 0.6232], ["S", "1c", "2/3", "1/3", 0.1401]], "relaxed_in": "r²SCAN", "starting_structure": "a measured one from the Crystallography Open Database"}, "values": {"host_band_gap_eV": 1.89, "stable_charges": [0, -1], "transition_levels": [{"charges": "0/-1", "above_valence_band_eV": 0.03, "below_conduction_band_eV": 1.86, "kind": "shallow acceptor"}], "formation_energy_with_fermi_level_at_valence_band_top_eV": {"0": 2.26, "-1": 2.29}, "formation_energy_with_fermi_level_in_mid_gap_eV": 1.34, "growth_for_these_energies": {"favours_the_defect": "most", "chemical_potentials_from_elements_at_0_K_eV": {"N": -1.03, "S": -0.96}, "in_equilibrium_with": ["elemental Cu", "N₂ gas at 1000 K and 1 bar", "solid Sc₂S₃ from the Materials Project"]}}, "ground_state": {"method": "r²SCAN", "program": "our DFT code", "energy_above_hull_meV_per_atom": 0, "magnetic_order": "none"}, "notes_on_the_results": {"notes": ["Aligned by the mean electrostatic potential, HSE06's valence-band top lies 0.55 eV below r²SCAN's, and its conduction-band bottom 0.23 eV above r²SCAN's, whose gap is 1.11 eV with the supercell's settings. Unless it is said below, a deep level stays put while those edges move, so its depth changes by that edge's shift.", "The level (0/−1) is shallow: no deeper state of its hole was found by a search that began in PBEsol, and a hydrogen-like model with a calculated band mass of 0.72 free-electron masses binds it by roughly 0.032 eV.", "At a charge of −1, it has 1 Cu at 1.92 Å and 3 Sc at 2.08 Å, where S had 1 Cu at 2.26 Å and 3 Sc at 2.54 Å, and lies 0.4 Å off the site, and one Cu atom has moved 0.8 Å towards the defect's site.", "With the Fermi level at the valence-band top, the formation energy is 3.89 eV at a charge of +1. By these runs that charge is never stable, and in a larger cell the defect may not keep it."]}, "run_times": {"this_property": ["Our DFT code, r²SCAN single point (4 atoms, 144 k-points): 5 s on 4 vCPUs (AMD EPYC).", "Our DFT code, HSE06 single point with band energies (4 atoms, 243 k-points, bands at 2 k-points): 26 s on 16 vCPUs (AMD EPYC).", "Our DFT code, r²SCAN single point with band energies (4 atoms, 288 k-points, bands at 4 k-points): 6 s on 4 vCPUs (AMD EPYC).", "Our DFT code, r²SCAN DFPT Γ-point phonons, permittivity and Born charges with their ground state (4 atoms, 243 k-points, further k-points of its own for the field's response): 38 s on 4 vCPUs (AMD EPYC).", "pydefect, finite-size charge corrections, 8 runs: 2 to 3 s each on 4 vCPUs (AMD EPYC), summing to 19 s.", "Its runs, timed or not, include those on the perfect crystal, and any on an element, but not those behind its hull of competing phases."]}}